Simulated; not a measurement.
{"formula": "LaCoGe2", "space_group": "Cmmm", "property": "Bader charges", "method": {"name": "r²SCAN, with Bader's analysis of the density", "program": "our DFT code", "known_error": "In our tests on over 100 crystals, our DFT code's and VASP's mean charges of an element differed by 0.01 e in the median, and by about 0.3 e at most, in perchlorates, where our DFT code's match a calculation with all the electrons."}, "notes": ["Sites are numbered by element in the order of the structure's list, and are given only where an element's atoms differ by 0.05 e or more.", "A Bader charge is not an oxidation state: in a salt it's usually smaller, and in an alloy it also counts how the atoms share the space.", "Our own script averages the atoms' charges, and gives any maximum of the density on a bond between two like atoms of a non-metal or metalloid to those atoms.", "Electrons between the atoms, as in an electride, count as an atom's unless the density has a maximum there.", "The remaining notes are on the crystal's structure and ground state.", "r²SCAN puts the magnetic metals Cr, Fe and Co too low in energy beside many of their compounds, so one that has been made can seem unstable, most of all where that element is among its competing phases.", "r²SCAN can give a metal moments that are too large, or that the real one lacks, and can choose the wrong order."], "values": {"mean_charges_e": {"La": 1.5, "Co": -0.26, "Ge": -0.62}, "charges_of_unlike_sites_e": {"Ge1": -0.49, "Ge2": -0.41, "Ge3": -0.79}, "mean_basin_volumes_Å3": {"La": 21.6, "Co": 13.9, "Ge": 21.1}}, "structure": {"cell": {"a": 4.202, "b": 17.208, "c": 4.297}, "sites": [["La", "4i", 0, 0.3574, 0], ["Co", "4j", 0, 0.0712, 0.5], ["Ge", "2a", 0, 0, 0], ["Ge", "2c", 0.5, 0, 0.5], ["Ge", "4j", 0, 0.2077, 0.5]], "relaxed_in": "r²SCAN", "starting_structure": "a calculated one from the Alexandria database"}, "ground_state": {"method": "r²SCAN", "program": "our DFT code", "energy_above_hull_meV_per_atom": 25, "magnetic_order": "antiferromagnetic"}, "notes_on_the_results": {"notes": ["The remaining notes are on the crystal's structure and ground state.", "The crystal lies 25 meV per atom above another structure of this formula, one from the Materials Project in space group Cmcm."]}, "run_times": {"this_property": ["Our DFT code, r²SCAN single point with Bader charges (16 atoms, 288 k-points, spin-polarised): 2.1 min on 16 vCPUs (AMD EPYC)."]}}